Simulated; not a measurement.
{"conductor": "CoSi2 (fluorite)", "boundary": "Σ9 (221)[1-10] symmetric tilt boundary", "disorientation_deg": 38.9, "guest": "F as an interstitial", "series": ["The resistance that guests add to the Σ9 (221)[1-10] symmetric tilt boundary of CoSi2 (fluorite)", "The resistance that F adds to conductors' grain boundaries"], "method": "Landauer transmission at zero bias between two semi-infinite perfect crystals, from plane-wave PAW DFT in our DFT code, in r²SCAN, PBEsol and LAK (the meta-GGA of Lebeda, Aschebrock and Kümmel), all on one structure. The junction's potential comes from a slab of 499 atoms, with about 15 Å or more of each crystal, k-points that span 38 Å or more, a Gaussian smearing of 0.1 eV and no search for lower electronic states. Each crystal's potential comes from a bulk run of its own. The plane waves fade out smoothly around 570 eV in r²SCAN, 510 eV in PBEsol and 570 eV in LAK. The conductance per area, G, is averaged over the electrons' energies at 300 K, with the atoms at rest, and is summed over 176 inequivalent k-points in r²SCAN, which the program refined. With G₁ and G₂ the perfect crystals' ballistic conductances, the specific resistance is 1/G − (1/G₁ + 1/G₂)/2, a formula that takes the arriving electrons' directions to be randomised. 1 fΩ m² is 10⁻¹⁵ Ω m². Those sizes and methods are of the cell with 0.79 guests per nm². The clean boundary has the same cutoffs, in its own repeat.", "structure_found_by": "The clean boundary is flat, ordered and at 0 K. 718 trials on interatomic potentials, ranked by the learned potential PET-MAD, proposed its forms, at the crystal's own composition. r²SCAN relaxed the best in a periodic bicrystal, whose boundaries are about 12 Å apart, and this is the lowest that ended soundly, or the simplest that ties with it. It was then set between two perfect crystals at r²SCAN's lattice, which were held at the offset of that bicrystal's grains, and r²SCAN relaxed the 19 Å between them again, in a slab with about 7 Å or more of each. At 0.79 guests per nm², a learned potential proposed the guest's sites, r²SCAN relaxed 10 of them, and the lowest sound one was taken. Every cell was relaxed as a bicrystal with guests at one of its two boundaries, whose grains could part and slide, and then between perfect crystals as the clean one was. The guests are an ordered array, and not a random one. The dilute guest had no moment over 0.1 μB, so no cell has spin.", "tests": "On 15 ordered grain boundaries in 11 conductors, 25 Å of each crystal in the slab changed the resistance by at most 0.5%. Relaxing a region about 10 Å thicker around each of those boundaries changed its resistance by at most 2%. As a second code, SIESTA with TBtrans repeated 200 of our smaller ordered boundaries in PBEsol, on the same structures and by the same formula. Of those, 95 had a guest, and 183 were drawn at random. It gave no result on 2 more. Our DFT code's whole resistance differed from SIESTA's by a median 1.3%, and by at most 20%. In seven null tests, in which the guest was the host's own atom in a shaken supercell, the resistance came within 1.5% of the clean boundary's, and our margin for a real change is twice that. Without the refined run, what the guests add in the main method moved by a median 0.2% of the clean boundary's resistance, and by at most 3%, in 51 cells of 19 cases. A null test at copper's coherent twin was then 3.6% off, so without that run the margin is 7% at a boundary that reflects under a tenth.", "lab_check": "We found no usable measurement of what a known amount of an impurity adds to a boundary's resistance. On elemental metals' clean boundaries this method missed its lab check, as in earlier studies, since real polycrystals resisted up to several times as much.", "the_dilute_site": {"about": "In r²SCAN, PBEsol and RPBE, on r²SCAN's structures, scaled to each method's lattice, at a fixed length and at 0 K. A negative energy favours the boundary over the guest's lowest such site in the bulk. That form was also relaxed in a larger cell, of 324 sites, and these energies count from there. In 20 tests, twice the area moved such an energy by about 0.04 eV on average (3 to 6% of the mean size), and by 0.2 eV at most. The lab check above isn't of these energies.", "sort": "an added atom", "distance_from_the_boundary's_plane_A": 0.49}, "by_coverage": [{"guests_per_nm2": 0.79, "guests'_spacing_along_their_rows_and_between_those_A": [11.3, 11.2], "doubts": ["Some of these results are doubtful; see the notes after them."], "results": {"r²SCAN": {"specific_resistance_fOhm_m2": 2.61, "conductance_per_fOhm_m2": 0.2605, "perfect_crystal's_ballistic_conductance_per_fOhm_m2": 0.812, "percent_of_channels_reflected": 67.9, "program's_estimate_of_the_k_sum's_error_in_the_conductance_percent": 0.5}, "PBEsol": {"specific_resistance_fOhm_m2": 2.46, "conductance_per_fOhm_m2": 0.272, "perfect_crystal's_ballistic_conductance_per_fOhm_m2": 0.82, "percent_of_channels_reflected": 66.8, "program's_estimate_of_the_k_sum's_error_in_the_conductance_percent": 0.7}, "LAK": {"specific_resistance_fOhm_m2": 2.73, "conductance_per_fOhm_m2": 0.2521, "perfect_crystal's_ballistic_conductance_per_fOhm_m2": 0.806, "percent_of_channels_reflected": 68.7, "program's_estimate_of_the_k_sum's_error_in_the_conductance_percent": 0.5}}, "clean_boundary's_specific_resistance_fOhm_m2": {"r²SCAN": 1.98, "PBEsol": 1.9, "LAK": 2.05}, "added_resistance_fOhm_m2": {"r²SCAN": 0.63, "PBEsol": 0.56, "LAK": 0.67}, "added_as_percent_of_the_clean": {"r²SCAN": 32, "PBEsol": 30, "LAK": 33}, "agreement": "All 3 methods with a value have it raise the resistance, by 30% to 33%.", "in_r²SCAN": {"guest's_neighbours_within_1.25_times_its_shortest_bonds_A": {"Si": [1.79, 1.83]}, "widening_over_the_clean_boundary_A": 0.01, "grains'_slide_from_the_start_A": 0.4, "largest_change_in_a_distance_under_3.5_A_from_the_start_A": 0.28, "guest's_Bader_charge_e": -0.99}, "notes_on_the_results": {"doubts": ["From its start at the searched site the grains slid by 0.4 Å, and neighbours' distances changed by up to 0.3 Å. So the boundary has changed its form, and the added resistance includes that.", "In r²SCAN and PBEsol and LAK this cell or the clean one lacks the second, refined self-consistent run, so their difference is less sure."]}}], "the_boundary": {"about": "In r²SCAN, for the clean boundary in the periodic bicrystal. A bond joins unlike atoms within 2.88 Å. An atom is disturbed if its neighbours lie, as a root mean square, over a tenth of the shortest bond from their places in either grain.", "lattice_constants_A": [5.316, 5.316, 5.316], "energy_J_m2": 0.974, "excess_volume_A3_per_A2": 0.09, "repeat's_area_A2": 42.4, "the_boundary's_plane_is": "a glide plane", "disturbed_atoms_per_nm2": 51.9, "net_bonds_missing_per_nm2": 9.4, "shortest_distances_A": {"bicrystal": {"Co–Co": 2.78, "Co–Si": 2.17, "Si–Si": 2.36}, "bulk": {"Co–Co": 3.76, "Co–Si": 2.3, "Si–Si": 2.66}}}, "structure_at_0.79_guests_per_nm2": {"guest's_place_among_the_atoms_between_counted_from_0": 91, "repeat_in_the_plane_A": [[11.276, 0.0, 0.0], [0.0, 11.276, 0.0]], "lower_crystal": {"fills_the_heights_below_A": 2.927, "vectors_A": [[-3.7587, 0.0, 0.0], [0.0, -11.276, 0.0], [1.8793, 3.1322, 0.8859]], "atoms_A": [["Co", 0.987, 1.883, -0.395], ["Si", 0.987, 1.257, 1.82], ["Si", 0.987, 0.004, 6.249]]}, "atoms_between_A": [["Co", 8.505, 3.138, 3.149], ["Co", 4.748, 3.14, 3.144], ["Co", 0.985, 3.14, 3.141], ["Si", 6.625, 1.886, 3.584], ["Si", 2.866, 1.889, 3.57], ["Si", 10.383, 1.883, 3.59], ["Si", 4.746, 7.524, 3.601], ["Si", 0.984, 7.525, 3.601], ["Si", 8.502, 7.531, 3.603], ["Co", 10.377, 6.278, 4.031], ["Co", 6.627, 6.274, 4.033], ["Co", 2.864, 6.273, 4.033], ["Si", 8.504, 5.019, 4.483], ["Si", 4.746, 5.024, 4.47], ["Si", 0.981, 5.024, 4.472], ["Si", 6.622, 10.656, 4.484], ["Si", 2.866, 10.648, 4.474], ["Si", 10.382, 10.66, 4.488], ["Co", 0.987, 9.403, 4.921], ["Co", 8.502, 9.411, 4.928], ["Co", 4.743, 9.402, 4.922], ["Si", 10.38, 8.149, 5.384], ["Si", 6.625, 8.146, 5.38], ["Si", 2.866, 8.141, 5.385], ["Si", 8.503, 2.521, 5.366], ["Si", 4.748, 2.52, 5.356], ["Si", 0.98, 2.519, 5.352], ["Co", 2.865, 1.259, 5.772], ["Co", 10.38, 1.268, 5.816], ["Co", 6.628, 1.265, 5.802], ["Si", 0.985, -0.001, 6.25], ["Si", 4.752, 0.002, 6.251], ["Si", 10.373, 5.664, 6.244], ["Si", 6.63, 5.656, 6.248], ["Si", 2.858, 5.657, 6.247], ["Si", 8.501, 0.006, 6.27], ["Co", 0.965, 4.409, 6.691], ["Co", 4.745, 4.413, 6.693], ["Co", 8.507, 4.399, 6.715], ["Si", 2.861, 3.15, 7.064], ["Si", 4.747, 8.768, 7.127], ["Si", 0.99, 8.77, 7.128], ["Si", 6.618, 3.137, 7.124], ["Si", 8.502, 8.789, 7.146], ["Si", 10.371, 3.129, 7.155], ["Co", 6.623, 7.524, 7.61], ["Co", 10.381, 7.528, 7.616], ["Co", 2.867, 7.513, 7.624], ["Si", 2.888, 0.594, 7.947], ["Si", 10.371, 0.63, 8.009], ["Si", 6.624, 0.637, 8.01], ["Si", 8.502, 6.269, 8.06], ["Si", 0.983, 6.267, 8.062], ["Si", 4.747, 6.262, 8.068], ["Co", 0.99, 10.637, 8.484], ["Co", 4.755, 10.639, 8.485], ["Co", 8.507, 10.672, 8.513], ["Si", 0.963, 3.778, 8.849], ["Si", 4.728, 3.773, 8.864], ["Si", 8.482, 3.75, 8.888], ["Si", 6.624, 9.407, 8.938], ["Si", 10.372, 9.415, 8.937], ["Si", 2.888, 9.388, 8.935], ["Co", 2.869, 2.492, 9.25], ["Co", 6.594, 2.517, 9.364], ["Co", 10.398, 2.47, 9.46], ["Si", 1.028, 1.282, 9.598], ["Si", 4.723, 1.261, 9.771], ["Si", 6.628, 6.93, 9.787], ["Si", 10.402, 6.944, 9.791], ["Si", 2.883, 6.921, 9.808], ["Si", 8.463, 1.274, 9.849], ["Co", 8.494, 5.637, 10.323], ["Co", 0.974, 5.603, 10.362], ["Co", 4.72, 5.615, 10.375], ["Si", 2.842, 4.375, 10.433], ["Si", 10.347, 4.45, 10.444], ["Si", 6.594, 4.416, 10.482], ["Si", 1.084, 9.956, 10.616], ["Si", 8.479, 10.103, 10.678], ["Si", 4.767, 10.059, 10.687], ["Co", 6.688, 8.808, 11.215], ["Co", 10.46, 8.842, 11.233], ["Co", 2.94, 8.805, 11.263], ["Si", 8.573, 7.633, 11.402], ["Si", 2.761, 1.897, 11.43], ["Si", 4.815, 7.626, 11.424], ["Si", 1.053, 7.599, 11.428], ["Si", 6.511, 1.957, 11.55], ["Si", 10.28, 2.111, 11.654], ["Co", 4.559, 0.696, 11.996], ["F", 11.094, 0.506, 12.003], ["Co", 8.296, 0.766, 12.102], ["Co", 1.703, 3.727, 12.316], ["Si", 6.411, 10.74, 12.38], ["Si", 2.499, 10.879, 12.39], ["Si", 9.91, 10.543, 12.533], ["Si", 3.55, 4.984, 12.64], ["Si", 10.949, 4.993, 12.67], ["Si", 7.239, 4.955, 12.681], ["Co", 9.049, 6.192, 13.03], ["Co", 5.335, 6.181, 13.034], ["Co", 1.553, 6.141, 13.04], ["Si", 7.142, 7.488, 13.381], ["Si", 3.377, 7.466, 13.387], ["Si", 10.907, 7.449, 13.412], ["Si", 1.57, 1.793, 13.603], ["Si", 5.315, 1.865, 13.697], ["Co", 7.226, 2.934, 13.731], ["Si", 9.166, 1.898, 13.756], ["Co", 11.01, 3.045, 13.809], ["Co", 3.458, 3.015, 13.873], ["Si", 9.087, 4.307, 14.332], ["Si", 5.364, 4.294, 14.331], ["Si", 3.49, 9.861, 14.384], ["Si", 7.239, 9.872, 14.453], ["Si", 1.578, 4.324, 14.483], ["Si", 11.057, 9.876, 14.498], ["Co", 5.336, 11.105, 14.595], ["Co", 9.109, 11.111, 14.605], ["Co", 1.622, 11.108, 14.643], ["Si", 5.338, 6.77, 15.211], ["Si", 7.212, 1.11, 15.229], ["Si", 9.086, 6.769, 15.219], ["Si", 11.026, 1.133, 15.229], ["Si", 1.576, 6.768, 15.229], ["Si", 3.465, 1.127, 15.258], ["Co", 3.46, 8.019, 15.616], ["Co", 7.221, 8.025, 15.628], ["Co", 10.981, 8.019, 15.635], ["Si", 7.232, 3.625, 16.062], ["Si", 5.344, 9.278, 16.105], ["Si", 10.991, 3.645, 16.109], ["Si", 9.118, 9.277, 16.117], ["Si", 3.481, 3.635, 16.117], ["Si", 1.618, 9.272, 16.131], ["Co", 5.36, 4.874, 16.522], ["Co", 9.099, 4.875, 16.528], ["Co", 1.599, 4.894, 16.595], ["Si", 5.345, 0.476, 16.94], ["Si", 9.115, 0.481, 16.954], ["Si", 1.605, 0.479, 16.962], ["Si", 7.225, 6.145, 16.991], ["Si", 3.483, 6.148, 16.998], ["Si", 10.975, 6.144, 17.004], ["Co", 7.228, 1.736, 17.383], ["Co", 10.992, 1.738, 17.393], ["Co", 3.477, 1.74, 17.421], ["Si", 3.473, 8.637, 17.862], ["Si", 7.228, 8.637, 17.864], ["Si", 10.989, 8.635, 17.874], ["Si", 9.104, 2.998, 17.873], ["Si", 5.356, 3.002, 17.878], ["Si", 1.594, 2.997, 17.894], ["Co", 5.35, 9.904, 18.294], ["Co", 9.107, 9.904, 18.297], ["Co", 1.59, 9.901, 18.309], ["Si", 7.228, 11.152, 18.759], ["Si", 10.988, 11.15, 18.764], ["Si", 9.106, 5.509, 18.747], ["Si", 5.353, 5.508, 18.746], ["Si", 3.47, 11.147, 18.771], ["Si", 1.592, 5.518, 18.787], ["Co", 10.983, 6.771, 19.212], ["Co", 3.479, 6.775, 19.205], ["Co", 7.229, 6.772, 19.202], ["Si", 1.592, 8.02, 19.645], ["Si", 5.354, 8.026, 19.639], ["Si", 9.105, 8.025, 19.64], ["Si", 3.473, 2.371, 19.641], ["Si", 7.228, 2.366, 19.622], ["Si", 10.987, 2.369, 19.629], ["Co", 9.106, 3.627, 20.083], ["Co", 1.59, 3.626, 20.098], ["Co", 5.353, 3.631, 20.086], ["Si", 10.983, 4.88, 20.523], ["Si", 3.473, 4.883, 20.521], ["Si", 7.231, 4.884, 20.519], ["Si", 1.59, 10.518, 20.533], ["Si", 5.35, 10.517, 20.525], ["Si", 9.106, 10.518, 20.526], ["Co", 7.227, 0.496, 20.972], ["Co", 10.986, 0.495, 20.974], ["Co", 3.472, 0.494, 20.979], ["Si", 9.107, 1.747, 21.405], ["Si", 1.591, 1.743, 21.41], ["Si", 5.35, 1.749, 21.405], ["Si", 10.986, 7.386, 21.427], ["Si", 3.47, 7.386, 21.424], ["Si", 7.228, 7.385, 21.421], ["Co", 5.349, 8.637, 21.858], ["Co", 9.107, 8.638, 21.86], ["Co", 1.59, 8.636, 21.861]], "upper_crystal": {"fills_the_heights_above_A": 22.08, "vectors_A": [[3.7587, 0.0, 0.0], [0.0, 11.276, 0.0], [-1.8793, -3.1322, 0.8859]], "atoms_A": [["Co", 3.469, 9.26, 12.114], ["Si", 3.469, 9.887, 14.328], ["Si", 3.469, 11.14, 18.758]]}}, "run_times": ["r²SCAN relaxation between two leads, in our DFT code (112 atoms): 14 s on one H200.", "r²SCAN relaxation of a bicrystal and its third vector, in our DFT code (253 atoms): 28 s on one H100.", "r²SCAN relaxation of a bicrystal and its third vector, in our DFT code (252 atoms): 72 s on 32 vCPUs (AMD EPYC).", "r²SCAN relaxation between two leads, in our DFT code (337 atoms): 719 s on 32 vCPUs (AMD EPYC).", "r²SCAN transmission in our DFT code (499 atoms): 2,054 s on one H100.", "PBEsol transmission in our DFT code (499 atoms): 1,454 s on one H100.", "LAK transmission in our DFT code (499 atoms): 2,553 s on one H100.", "r²SCAN transmission in our DFT code (166 atoms): 2,255 s on 32 vCPUs (Intel Xeon).", "PBEsol transmission in our DFT code (166 atoms): 969 s on 32 vCPUs (Intel Xeon).", "LAK transmission in our DFT code (166 atoms): 1,229 s on 32 vCPUs (AMD EPYC 9755)."]}